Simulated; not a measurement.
{"subject": "2H-MoTe₂ with Sb on 2.08% of the Te sites (5.4×10²⁰ cm⁻³)", "series": ["Dopants on 2.08% of the Te sites of 2H-MoTe₂ (5.4×10²⁰ cm⁻³)", "Sb on Te in 2H-MoTe₂"], "host": {"name": "2H-MoTe₂", "space_group": "P6_3/mmc", "conventional_vectors_ang": {"a": [3.542, 0.0, 0.0], "b": [-1.771, 3.068, 0.0], "c": [0.0, 0.0, 14.181]}, "about": "Its lattice was relaxed beforehand in our DFT code, with r²SCAN+rVV10. It's the bulk layered crystal, and not a monolayer. Where the cell has several layers, only one holds a dopant.", "conduction_edge_at": "0.58 of the way from Γ to K", "valence_edge_at": "Γ"}, "cell": {"about": "One neutral dopant in a periodic cell with the undoped lattice, so the dopants form an ordered array, all of them substitutional, with no pairs, clusters or compensating defects. It doesn't show whether so much can be dissolved, or how much of it would be active in a real sample. In particular, one neutral dopant can't form a negative DX centre by taking another's electron.", "formula": "Mo24Te47Sb", "nearest_dopants_apart_ang": 12.3, "vectors_ang": [[0.0, 12.271, 0.0], [-10.627, 6.135, 0.0], [0.0, 0.0, 14.181]]}, "structure": {"method": "r²SCAN+rVV10 in VASP 6.6.1 (our patched build), on a k-mesh of 3×3×3, through Γ, with our own optimiser. PBEsol first relaxed 6 starts with no symmetry in a cell of 72 atoms: the dopant on its site, with its neighbours moved out or in, with a bond broken in either of two ways, and shaken. r²SCAN+rVV10 then relaxed the lowest few there, each with the symmetry that it nearly had, and the best once more with no symmetry and a bond stretched. A form with less symmetry is taken only if it's lower by about 0.03 eV. In r²SCAN+rVV10, a dopant whose valence differs from the replaced atom's began with a moment, and unless one is given lost it, or was lower without it. A hybrid's own relaxation, which wasn't run, might trap a carrier that this leaves free.", "site": "Te site, beside 3 Mo", "point_group": "3m", "keeps_the_site's_symmetry": true, "dopant's_move_ang": 0.06, "bonds_ang": ["Mo 2.748", "Mo 2.748", "Mo 2.748"], "the_replaced_atom's_bonds_ang": ["Mo 2.722", "Mo 2.722", "Mo 2.722"], "atoms_near_the_dopant_ang": ["Sb 0.000 0.000 0.000", "Mo 0.000 2.044 1.837", "Mo -1.770 -1.022 1.837", "Mo 1.770 -1.022 1.837", "Te -1.767 3.055 0.042", "Te 3.529 0.003 0.042", "Te 1.767 3.055 0.042", "Te -1.762 -3.058 0.042", "Te -3.529 0.003 0.042", "Te 1.762 -3.058 0.042", "Te 0.000 0.000 3.622", "Te 0.000 2.041 -3.408", "Te -1.768 -1.021 -3.408", "Te 1.768 -1.021 -3.408"]}, "lattice_strain": {"no_result": "It's left out, as this cell's k-mesh is too coarse. "}, "bands": {"method": "Each method is a self-consistent run in VASP 6.6.1 (our patched build) on the structure above, with a Gaussian smearing of 0.08 eV and no spin–orbit coupling. Our own script unfolds its orbitals by projecting them on the host's Bloch states. A doped cell's band edge is where most of the weight of the host's edge state has gone, so the dopant's own states may lie in the gap beyond it. Where the dopant splits degenerate states, an edge or valley is the mean of those that fold onto one k-point of the cell. Changes are from the same cell with no dopant, and an edge's own shift is against the mean potential at the cores of the host's atoms beyond the dopant's neighbours. A share on an atom is that of the weight within all the atoms' spheres. Carriers count as free where over half of their orbital (or 35%, if that gives a whole number of them) lies on the host's few states nearest the edge, or nearly all on its nearest dozen, and the edge itself holds some. Two filled orbitals that share one such state evenly count as one. The plane waves reach 330 eV, with the PAW files Mo_sv, Sb_GW and Te_GW. The undoped host's Fermi surface for that many carriers comes from fine k-meshes of its primitive cell, in the same method, at 0 K, and gives the rigid bands' values. The unfolded band's shift and slope at 2 pairs of k-points then give the values with the dopant, and those with the same carriers in a uniform background in its place. Those points lie away from the array's Bragg planes, on HSE06's surface for the nearest of 0.5, 1, 2 or 3 carriers in the cell. An ordered array also slows an orbital just by mixing in the host's states that it folds nearby, as a random alloy wouldn't. So the slope is divided by that which the same mixture of up to 14 of the nearest would have in the rigid bands. The Fermi level and the edges keep the array's repulsion between those states, except among nearly level ones, whose mean is taken. The optical mass is ne²/ε₀ωp², with ωp unscreened, so a measured plasma edge lies lower by about √ε∞. It has no enhancement by phonons. None of these functionals has the carriers' dynamical screening, which narrows a real doped crystal's gap, and only the hybrid has part of their exchange. The absorption edge is the lowest vertical transition that the carriers don't block, whether or not it's allowed, with no excitons or band tails. The band that holds no carriers is taken to shift as its edge does.", "known_error": "The masses missed our check against measured plasma energies: for 10 pairs of host and dopant, HSE06's median error was 32%, and the meta-GGAs' 19 to 34%. In HSE06, Mo in In₂O₃ got no mass, and counts as a miss. P in Ge was within 1%, Sn in In₂O₃ about 10% too light, C in GaAs 45% too heavy, and Nb in SrTiO₃ 65% too light. Two labs' masses for Al in ZnO themselves differ by a factor of 1.8. The rise of the absorption edge, or of the Fermi level over the valence edge, missed our check: for 10 donors in oxides and GaN, HSE06's was always above the measured one, by a median of 0.24 eV, or 82%, and the meta-GGAs' by 0.23 to 0.29 eV. It had the right order in 39 of the 41 pairs of one lab's samples that differ by over 0.05 eV. The gap's narrowing by carriers missed our check: for Si in β-Ga₂O₃ and Zn in GaAs, HSE06 gave only about 12% of that inferred from measurements, and the meta-GGAs about 5%. In our tests on F in ZnO and Al in Si, a cutoff of 620 eV with finer grids moved the meta-GGAs' change of gap, Fermi level and mass by at most 1%. For Al in 54 atoms of Si, a finer k-mesh moved HSE06's by 3%, 1% and under 1%. The array's shape matters. For 147 dopants in two shapes of cell, scaled to one concentration, r²SCAN's change of gap differed by a median of 0.012 eV (28% of it), and for one in ten by over 0.04 eV, or more than its own size. Between two shapes of cell, for 120 donors and acceptors in r²SCAN, the dopant's effect on the Fermi level differed by a median of 0.006 eV (2% of its depth), and for one in ten by over 0.04 eV (9%). Its effect on the mass differed by under 4% of the mass for nine in ten. ", "HSE06, a screened hybrid": {"k_mesh": "2×2×2, shifted off Γ", "spin": "It was run without spin.", "outcome": "Each dopant gives 1 free hole to the host's valence band, or 5.4×10²⁰ cm⁻³.", "undoped_gap_eV": 1.18, "gap_change_eV": -0.099, "conduction_edge": {"shift_eV": 0.023, "weight_kept_percent": 99, "on_the_dopant_percent": 0.4}, "valence_edge": {"shift_eV": 0.122, "weight_kept_percent": 88, "on_the_dopant_percent": 5.9, "split_between": [{"shift_eV": -0.333, "weight_percent": 12}, {"shift_eV": 0.122, "weight_percent": 88}]}, "next_valleys": [{"band": "conduction", "at": "K", "from_the_edge_when_undoped_eV": 0.176, "change_eV": 0.001}, {"band": "valence", "at": "K", "from_the_edge_when_undoped_eV": 0.052, "change_eV": 0.053}], "free_holes": {"with_the_dopant": {"fermi_level_below_the_conduction_edge_eV": 1.18, "optical_mass_in_electron_masses": 0.952, "unscreened_plasma_energy_eV": 0.885}, "undoped_in_a_uniform_background": {"gap_change_eV": -0.024, "fermi_level_below_the_valence_edge_eV": 0.146, "optical_mass_in_electron_masses": 1.06, "unscreened_plasma_energy_eV": 0.839}, "undoped_with_rigid_bands": {"fermi_level_below_the_valence_edge_eV": 0.141, "optical_mass_in_electron_masses": 1.1, "optical_mass_by_axis": {"across c": 0.908, "along c": 1.88}, "unscreened_plasma_energy_eV": 0.825, "states_at_the_fermi_level_per_eV_cm3": 7.6e+21}}, "band_at_the_fermi_surface": {"slope_over_the_undoped_band's": 1.15, "at_each_pair_of_k_points": [1.18, 1.13], "with_only_the_seven_nearest_put_down_to_the_array": 1.01, "with_the_array's_own_slowing": 0.6, "weight_kept_percent": 56, "on_the_dopant_percent": 9.5, "mostly_in_its_shell": "p", "on_the_replaced_atom_when_undoped_percent": 0.6}, "notes": ["The mass with the dopant is rough, and may change much with the cell, since the band keeps only 56% of its weight at the sampled k-points."]}, "r²SCAN, a meta-GGA": {"k_mesh": "3×3×3, through Γ", "spin": "It was started with a moment, and lost it.", "outcome": "Each dopant gives 1 free hole to the host's valence band, or 5.4×10²⁰ cm⁻³.", "undoped_gap_eV": 0.878, "gap_change_eV": -0.053, "conduction_edge": {"shift_eV": 0.022, "weight_kept_percent": 99, "on_the_dopant_percent": 0.4}, "valence_edge": {"shift_eV": 0.074, "weight_kept_percent": 89, "on_the_dopant_percent": 5.3, "split_between": [{"shift_eV": -0.316, "weight_percent": 10}, {"shift_eV": 0.074, "weight_percent": 89}]}, "next_valleys": [{"band": "conduction", "at": "K", "from_the_edge_when_undoped_eV": 0.139, "change_eV": -0.001}, {"band": "valence", "at": "K", "from_the_edge_when_undoped_eV": 0.071, "change_eV": 0.008}], "free_holes": {"with_the_dopant": {"fermi_level_below_the_conduction_edge_eV": 0.919, "optical_mass_in_electron_masses": 1.14, "unscreened_plasma_energy_eV": 0.808}, "undoped_in_a_uniform_background": {"gap_change_eV": 0.005, "fermi_level_below_the_valence_edge_eV": 0.138, "optical_mass_in_electron_masses": 1.22, "unscreened_plasma_energy_eV": 0.782}, "undoped_with_rigid_bands": {"fermi_level_below_the_valence_edge_eV": 0.139, "optical_mass_in_electron_masses": 1.21, "optical_mass_by_axis": {"across c": 1.04, "along c": 1.85}, "unscreened_plasma_energy_eV": 0.784, "states_at_the_fermi_level_per_eV_cm3": 8e+21}, "rigid_bands'_change_with_spin_orbit_coupling": {"fermi_level's_depth_eV": -0.018, "optical_mass_percent": -1}}, "band_at_the_fermi_surface": {"slope_over_the_undoped_band's": 1.06, "at_each_pair_of_k_points": [1.07, 1.06], "with_only_the_seven_nearest_put_down_to_the_array": 0.95, "with_the_array's_own_slowing": 0.56, "weight_kept_percent": 55, "on_the_dopant_percent": 8.9, "mostly_in_its_shell": "p", "on_the_replaced_atom_when_undoped_percent": 0.6}, "notes": ["The mass with the dopant is rough, and may change much with the cell, since the band keeps only 55% of its weight at the sampled k-points."]}, "TASK, a meta-GGA made for band gaps": {"k_mesh": "3×3×3, through Γ", "spin": "It was started with a moment, and lost it.", "outcome": "Each dopant gives 1 free hole to the host's valence band, or 5.4×10²⁰ cm⁻³.", "undoped_gap_eV": 1.085, "gap_change_eV": -0.057, "conduction_edge": {"shift_eV": 0.021, "weight_kept_percent": 98, "on_the_dopant_percent": 0.3}, "valence_edge": {"shift_eV": 0.078, "weight_kept_percent": 90, "on_the_dopant_percent": 4.8, "split_between": [{"shift_eV": -0.369, "weight_percent": 9}, {"shift_eV": 0.079, "weight_percent": 90}]}, "next_valleys": [{"band": "conduction", "at": "K", "from_the_edge_when_undoped_eV": 0.027, "change_eV": 0.0}, {"band": "valence", "at": "K", "from_the_edge_when_undoped_eV": 0.038, "change_eV": 0.011}], "free_holes": {"with_the_dopant": {"fermi_level_below_the_valence_edge_eV": 0.097, "fermi_level_below_the_conduction_edge_eV": 1.125, "optical_mass_in_electron_masses": 1.07, "unscreened_plasma_energy_eV": 0.836}, "undoped_in_a_uniform_background": {"gap_change_eV": 0.003, "fermi_level_below_the_valence_edge_eV": 0.131, "absorption_edge's_rise_eV": 0.1, "optical_mass_in_electron_masses": 1.1, "unscreened_plasma_energy_eV": 0.822}, "undoped_with_rigid_bands": {"fermi_level_below_the_valence_edge_eV": 0.131, "absorption_edge's_rise_eV": 0.097, "optical_mass_in_electron_masses": 1.1, "optical_mass_by_axis": {"across c": 0.923, "along c": 1.81}, "unscreened_plasma_energy_eV": 0.822, "states_at_the_fermi_level_per_eV_cm3": 7.9e+21}}, "band_at_the_fermi_surface": {"slope_over_the_undoped_band's": 1.03, "at_each_pair_of_k_points": [1.05, 1.03], "with_only_the_seven_nearest_put_down_to_the_array": 0.95, "with_the_array's_own_slowing": 0.67, "weight_kept_percent": 64, "on_the_dopant_percent": 8.0, "mostly_in_its_shell": "p", "on_the_replaced_atom_when_undoped_percent": 0.6}, "notes": ["The mass with the dopant is rough, and may change much with the cell, since the band keeps only 64% of its weight at the sampled k-points.", "It's given no absorption edge with the dopant, since the conduction band wasn't followed at that transition's k-point."]}, "LAK, a meta-GGA made for gaps and bonding": {"k_mesh": "3×3×3, through Γ", "spin": "It was started with a moment, and lost it.", "outcome": "Each dopant gives 1 free hole to the host's valence band, or 5.4×10²⁰ cm⁻³.", "undoped_gap_eV": 0.942, "gap_change_eV": -0.063, "conduction_edge": {"shift_eV": 0.023, "weight_kept_percent": 99, "on_the_dopant_percent": 0.4}, "valence_edge": {"shift_eV": 0.086, "weight_kept_percent": 88, "on_the_dopant_percent": 5.6, "split_between": [{"shift_eV": -0.312, "weight_percent": 11}, {"shift_eV": 0.092, "weight_percent": 88}]}, "next_valleys": [{"band": "conduction", "at": "K", "from_the_edge_when_undoped_eV": 0.172, "change_eV": 0.002}, {"band": "valence", "at": "K", "from_the_edge_when_undoped_eV": 0.025, "change_eV": 0.025}], "free_holes": {"with_the_dopant": {"fermi_level_below_the_conduction_edge_eV": 0.961, "optical_mass_in_electron_masses": 1.08, "unscreened_plasma_energy_eV": 0.83}, "undoped_in_a_uniform_background": {"gap_change_eV": -0.001, "fermi_level_below_the_valence_edge_eV": 0.121, "optical_mass_in_electron_masses": 1.16, "unscreened_plasma_energy_eV": 0.802}, "undoped_with_rigid_bands": {"fermi_level_below_the_valence_edge_eV": 0.121, "optical_mass_in_electron_masses": 1.16, "optical_mass_by_axis": {"across c": 0.983, "along c": 1.8}, "unscreened_plasma_energy_eV": 0.802, "states_at_the_fermi_level_per_eV_cm3": 8.1e+21}}, "band_at_the_fermi_surface": {"slope_over_the_undoped_band's": 1.07, "at_each_pair_of_k_points": [1.09, 1.06], "with_only_the_seven_nearest_put_down_to_the_array": 0.95, "with_the_array's_own_slowing": 0.58, "weight_kept_percent": 56, "on_the_dopant_percent": 9.3, "mostly_in_its_shell": "p", "on_the_replaced_atom_when_undoped_percent": 0.6}, "notes": ["The mass with the dopant is rough, and may change much with the cell, since the band keeps only 56% of its weight at the sampled k-points."]}}, "run_times": ["PBEsol relaxation of a doped cell in VASP, 6 runs (72 atoms): 1,284 to 2,183 s each on 8 vCPUs (AMD EPYC, Intel Xeon).", "r²SCAN+rVV10 relaxation of a doped cell in VASP, 3 runs (72 atoms): 1,108 to 6,928 s each on 32 vCPUs (AMD EPYC, Intel Xeon).", "r²SCAN bands of the doped cell in VASP, 2 runs (72 atoms): 1,881 to 2,294 s each on 32 vCPUs (AMD EPYC, Intel Xeon).", "r²SCAN bands of the undoped cell in VASP (72 atoms): 693 s on 32 vCPUs (AMD EPYC).", "r²SCAN bands of the undoped cell with carriers in a uniform background in VASP (72 atoms): 724 s on 32 vCPUs (AMD EPYC).", "TASK bands of the doped cell in VASP (72 atoms): 2,435 s on 32 vCPUs (Intel Xeon).", "TASK bands of the undoped cell in VASP (72 atoms): 557 s on 32 vCPUs (Intel Xeon).", "TASK bands of the undoped cell with carriers in a uniform background in VASP (72 atoms): 1,565 s on 32 vCPUs (Intel Xeon).", "LAK bands of the doped cell in VASP (72 atoms): 1,285 s on 32 vCPUs (Intel Xeon).", "LAK bands of the undoped cell in VASP (72 atoms): 752 s on 32 vCPUs (Intel Xeon).", "LAK bands of the undoped cell with carriers in a uniform background in VASP (72 atoms): 1,118 s on 32 vCPUs (AMD EPYC).", "HSE06 bands of the doped cell in VASP (72 atoms): 8,018 s on 32 vCPUs (Intel Xeon).", "HSE06 bands of the undoped cell in VASP (72 atoms): 7,781 s on 32 vCPUs (AMD EPYC).", "HSE06 bands of the undoped cell with carriers in a uniform background in VASP (72 atoms): 6,220 s on 32 vCPUs (Intel Xeon).", "r²SCAN+rVV10 stress of the doped cell in VASP (72 atoms): 2,288 s on 32 vCPUs (AMD EPYC).", "r²SCAN+rVV10 stress of the undoped cell in VASP (72 atoms): 2,081 s on 32 vCPUs (Intel Xeon)."]}